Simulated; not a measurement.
{"material": "amorphous SiO₂/largely crystalline HfO₂ with an oxide layer of 50% Ba and 50% Y, at 3.6×10¹⁴ cations/cm²", "family": "thinner and thicker dipole layers between amorphous silica and largely crystalline hafnia", "design": {"dopant": "Y", "codopant": "Ba", "share": 50, "cations": 4}, "added_cations_1e14_per_cm2": {"Ba": 1.81, "Y": 1.81}, "method": "Learned potentials made this structure. NEP89 quenched the two films, and PET-MAD relaxed them, and then, with every mass set to 25 u, melted the middle of the stack at 5000 K, held it at 3200 K for 4.5 ps, cooled it to 1400 K in 9 ps and then to 100 K, and relaxed it. r²SCAN at 500 eV (PAW, Γ point, dipole correction) then relaxed it for up to 12 steps, towards 0.12 eV/Å. Atoms tagged 0 stayed where the potentials put them, and those tagged 2 moved as one body. The undoped stacks' and crystalline oxides' values were calculated beforehand in the DFT code, with the same PAW files. A threshold shift is the vacuum step of a blank, which is the same stack with a layer of HfO₂, less this stack's. The blank's layer has as many cations as this one. What HSE06 adds to the blank is taken from a blank with eight. No cell was tested for whether bonds still join the silica to the hafnia.", "check_against_measurements": "At this dose the method failed its check. With La, Al and Y, mean shifts from the blank were 0.165 V off, where predicting no shift gives 0.166, though the three came out in the measured order. From the stack with no layer, which wasn't the check's zero, they were 0.05 V off. The measured values were interpolated or scaled from other doses, and the other elements and quantities are unchecked at this one. No measured shift was compared for Ba. Measured with Y alone, in other stacks: −0.14 V for 0.1 nm of its oxide, and −0.22 V for 0.7 nm (Zheng et al., IEEE Transactions on Electron Devices, 2022).", "limits": "There is no silicon channel, gate metal or fixed charge, and the layer was put at the interface by hand. The potentials have no explicit long-range electrostatics. PET-MAD's energies favour large dipoles more than r²SCAN's do, so it probably exaggerates differences between layers. The slab's free faces can set its gap. The melt's height is fixed by an assumed volume for each oxide, which the added thickness mostly repeats.", "note": "This is one small glass. Its step scatters from glass to glass by 0.6 to 1.2 V, depending on the layer, so only the mean of many is a prediction. A state's shares are as the DFT code divides it among the atoms, and another division would give other shares.", "zero_of_the_shifts": "The blank only adds HfO₂ to HfO₂, which should shift nothing, yet its vacuum step lies 0.21 ± 0.05 V from that of the stack with no layer, for an unknown cause. So the zero of these shifts is unsure by about that much, and those from the blank were mostly more negative than the measured ones.", "threshold_shift_of_all_cells_V": {"mean": -0.535, "standard_error": 0.074, "cells": 128, "mean_from_the_stack_with_no_layer": -0.322}, "r2SCAN": {"vacuum_step_hafnia_less_silica_eV": -2.121, "slab_gap_eV": 3.648, "highest_filled_state_shares": {"O": 0.94, "Si": 0.04, "Hf": 0.0, "Y": 0.0, "Ba": 0.03}, "lowest_empty_state_shares": {"O": 0.4, "Si": 0.0, "Hf": 0.59, "Y": 0.01, "Ba": 0.0}, "threshold_shift_V": 0.283, "largest_force_left_eV_per_angstrom": 0.103, "dopants": {"Ba": {"effective_coordination_number": 2.88, "oxygen_bond_angstrom": 2.589, "share_of_its_oxygens_on_Si": 1.0, "share_of_its_oxygens_on_Hf": 0.17}, "Y": {"effective_coordination_number": 4.42, "oxygen_bond_angstrom": 2.203, "share_of_its_oxygens_on_Si": 0.7, "share_of_its_oxygens_on_Hf": 0.6}}, "Si_O_Si_bridges": 42, "oxygens_on_one_Si": 12, "O_O_bonds": 0}, "structure_from_the_learned_potentials": {"cell_angstrom": [10.5, 10.5, 28.0], "elements": "O Si Si O O Si Si O O Si O O O O O O Si Si O O O O O Si O O O O O Si O O Si Si Si O O O O O Si O Si O O Si O Si O O O O O O Si Si Si O Si O Si O O O O O Si Si Si O O O O O O O Hf O O Hf Hf O Hf O Hf O O Hf O O O Hf O O Hf O Hf O O Hf O O O O Hf O O O Hf Hf O O O Hf O Hf O Hf O O O Hf O Hf O Hf O O O Hf O O Hf O O Hf O Hf O O O Hf O O O O Y O O Ba O Y Ba", "tags": "011101101001001000001100111100000101100011010011010001100011010011011000122121121211212112122221111211222212211222212111211221121211122122112122111111111", "positions_angstrom": [[3.617, 1.126, 7.355], [9.701, 0.336, 14.898], [6.609, 1.635, 10.855], [7.725, 0.866, 10.011], [2.63, 7.328, 5.529], [7.484, 6.606, 11.511], [3.719, 1.174, 11.235], [6.095, 4.151, 5.766], [7.113, 6.977, 12.997], [1.507, 3.139, 6.151], [9.418, 0.23, 5.982], [2.085, 8.457, 9.93], [2.141, 4.634, 5.912], [0.182, 6.115, 5.974], [7.148, 2.207, 12.301], [10.441, 2.784, 5.819], [6.279, 2.517, 5.956], [1.749, 6.162, 6.305], [7.219, 9.412, 6.834], [8.988, 1.961, 7.905], [2.938, 10.319, 11.734], [10.279, 1.376, 10.175], [2.459, 2.173, 5.255], [8.832, 9.543, 6.935], [6.102, 0.515, 13.969], [4.432, 8.268, 11.122], [8.464, 7.702, 10.694], [1.851, 5.352, 12.671], [9.32, 8.074, 6.539], [2.61, 7.685, 8.624], [4.846, 8.746, 6.295], [6.202, 2.205, 7.555], [6.778, 5.261, 6.756], [2.135, 4.915, 14.241], [9.443, 6.507, 6.91], [5.273, 0.714, 10.962], [7.243, 2.584, 15.0], [1.699, 2.822, 7.746], [9.465, 6.393, 8.542], [7.808, 2.2, 5.504], [1.004, 6.7, 12.28], [6.121, 6.384, 10.61], [3.26, 8.761, 6.072], [0.457, 6.441, 10.752], [5.09, 1.649, 5.239], [9.194, 1.832, 6.28], [2.955, 1.642, 9.868], [2.878, 8.785, 11.293], [9.324, 9.931, 8.434], [8.565, 5.363, 11.025], [3.969, 6.852, 8.938], [2.619, 8.9, 7.55], [6.53, 4.688, 8.256], [2.107, 7.92, 12.42], [7.355, 1.496, 13.776], [3.077, 2.262, 8.382], [6.088, 8.315, 7.202], [6.265, 6.781, 6.711], [9.44, 6.51, 10.149], [3.672, 2.285, 12.367], [3.602, 1.123, 5.724], [8.912, 0.973, 13.606], [8.343, 5.433, 6.411], [1.749, 6.509, 7.912], [6.155, 3.002, 10.134], [10.312, 6.977, 13.289], [5.746, 3.326, 8.633], [9.155, 0.906, 9.174], [5.163, 7.441, 9.892], [5.972, 8.356, 8.834], [3.092, 10.142, 5.222], [4.138, 3.494, 8.482], [3.638, 4.475, 14.602], [0.286, 7.821, 20.755], [0.334, 9.572, 22.71], [9.465, 9.682, 18.498], [1.7, 9.571, 21.235], [1.342, 8.005, 17.076], [4.181, 5.786, 18.327], [6.949, 2.564, 21.253], [0.043, 7.834, 18.661], [5.538, 0.819, 20.765], [7.928, 2.728, 17.005], [4.315, 2.513, 18.343], [9.541, 4.315, 22.345], [9.217, 7.564, 16.97], [8.393, 9.568, 22.775], [0.104, 4.239, 18.611], [1.042, 3.705, 14.439], [8.06, 4.314, 20.966], [6.633, 4.372, 17.109], [6.949, 6.065, 21.253], [3.136, 9.569, 22.769], [8.395, 6.068, 22.775], [1.7, 2.57, 21.232], [6.672, 9.427, 19.039], [5.259, 7.761, 18.6], [2.903, 1.749, 15.206], [8.671, 9.686, 15.474], [6.952, 9.566, 21.249], [9.19, 4.45, 16.995], [1.424, 9.521, 19.155], [5.579, 2.564, 22.726], [5.533, 4.314, 20.767], [1.699, 6.071, 21.235], [2.815, 7.821, 20.951], [9.413, 6.04, 18.989], [8.063, 7.816, 20.962], [9.539, 7.817, 22.345], [5.338, 4.118, 18.681], [6.658, 6.121, 19.134], [5.535, 7.81, 20.766], [8.394, 2.564, 22.778], [9.541, 0.817, 22.344], [5.58, 6.062, 22.726], [2.881, 9.64, 17.532], [0.284, 4.319, 20.753], [5.42, 0.798, 18.512], [0.532, 10.017, 14.597], [6.654, 7.72, 17.037], [0.336, 2.57, 22.71], [1.398, 2.483, 16.029], [6.797, 2.602, 19.048], [4.282, 4.318, 22.347], [5.578, 9.566, 22.716], [2.524, 6.214, 17.192], [1.44, 6.164, 18.953], [2.817, 0.818, 20.949], [7.148, 0.792, 17.235], [4.282, 7.817, 22.347], [9.453, 2.431, 18.41], [1.812, 6.23, 15.218], [0.239, 0.879, 18.718], [2.813, 4.323, 20.951], [0.335, 6.068, 22.711], [7.88, 9.388, 17.327], [0.288, 0.824, 20.753], [4.284, 0.817, 22.346], [4.464, 0.15, 16.88], [1.314, 2.599, 19.199], [8.066, 0.816, 20.958], [7.97, 6.003, 17.572], [3.137, 2.569, 22.762], [3.136, 6.071, 22.766], [3.848, 7.863, 17.01], [1.55, 0.725, 17.236], [0.079, 7.959, 15.129], [4.142, 9.503, 19.073], [1.578, 4.245, 17.15], [5.605, 8.518, 14.122], [9.907, 1.629, 15.905], [4.563, 2.489, 14.28], [10.407, 3.016, 11.861]]}, "structure_after_r2SCAN": {"cell_angstrom": [10.5, 10.5, 28.0], "elements": "O Si Si O O Si Si O O Si O O O O O O Si Si O O O O O Si O O O O O Si O O Si Si Si O O O O O Si O Si O O Si O Si O O O O O O Si Si Si O Si O Si O O O O O Si Si Si O O O O O O O Hf O O Hf Hf O Hf O Hf O O Hf O O O Hf O O Hf O Hf O O Hf O O O O Hf O O O Hf Hf O O O Hf O Hf O Hf O O O Hf O Hf O Hf O O O Hf O O Hf O O Hf O Hf O O O Hf O O O O Y O O Ba O Y Ba", "tags": "011101101001001000001100111100000101100011010011010001100011010011011000122121121211212112122221111211222212211222212111211221121211122122112122111111111", "positions_angstrom": [[3.617, 1.126, 7.355], [9.353, -0.448, 14.708], [6.478, 1.463, 10.719], [7.586, 0.74, 9.844], [2.63, 7.328, 5.529], [7.527, 6.472, 11.492], [3.603, 1.042, 11.201], [6.095, 4.151, 5.766], [7.148, 6.66, 13.009], [1.507, 3.139, 6.151], [9.418, 0.23, 5.982], [2.034, 8.375, 9.949], [2.141, 4.634, 5.912], [0.182, 6.115, 5.974], [7.043, 1.831, 12.227], [10.441, 2.784, 5.819], [6.279, 2.517, 5.956], [1.749, 6.162, 6.305], [7.219, 9.412, 6.834], [8.988, 1.961, 7.905], [2.833, 10.172, 11.734], [10.102, 1.362, 10.25], [2.459, 2.173, 5.255], [8.832, 9.543, 6.935], [5.725, 0.07, 13.704], [4.416, 8.191, 11.139], [8.589, 7.566, 10.792], [1.833, 4.903, 12.641], [9.32, 8.074, 6.539], [2.61, 7.685, 8.624], [4.846, 8.746, 6.295], [6.202, 2.205, 7.555], [6.778, 5.261, 6.756], [1.828, 4.252, 14.158], [9.443, 6.507, 6.91], [5.122, 0.589, 10.771], [7.033, 1.896, 14.888], [1.699, 2.822, 7.746], [9.465, 6.393, 8.542], [7.808, 2.2, 5.504], [1.085, 6.306, 12.184], [6.159, 6.384, 10.582], [3.26, 8.761, 6.072], [0.539, 6.137, 10.648], [5.09, 1.649, 5.239], [9.194, 1.832, 6.28], [2.875, 1.612, 9.857], [2.836, 8.622, 11.32], [9.324, 9.931, 8.434], [8.537, 5.215, 10.913], [3.969, 6.852, 8.938], [2.619, 8.9, 7.55], [6.53, 4.688, 8.256], [2.175, 7.547, 12.37], [7.082, 0.907, 13.587], [3.077, 2.262, 8.382], [6.088, 8.315, 7.202], [6.265, 6.781, 6.711], [9.5, 6.37, 10.14], [3.67, 2.107, 12.385], [3.602, 1.123, 5.724], [8.512, 0.138, 13.442], [8.343, 5.433, 6.411], [1.749, 6.509, 7.912], [6.146, 2.934, 10.133], [10.291, 6.501, 13.076], [5.746, 3.326, 8.633], [9.081, 0.881, 9.155], [5.174, 7.426, 9.882], [5.972, 8.356, 8.834], [3.092, 10.142, 5.222], [4.138, 3.494, 8.482], [3.254, 4.017, 14.938], [0.086, 6.858, 20.569], [0.134, 8.609, 22.523], [9.288, 8.759, 18.33], [1.5, 8.608, 21.048], [1.138, 7.156, 16.893], [3.981, 4.833, 18.122], [6.749, 1.601, 21.067], [-0.13, 6.891, 18.471], [5.338, -0.144, 20.578], [7.738, 1.802, 16.88], [4.137, 1.549, 18.148], [9.341, 3.352, 22.159], [8.988, 6.669, 16.836], [8.193, 8.605, 22.589], [-0.085, 3.29, 18.424], [0.896, 2.908, 14.141], [7.86, 3.351, 20.78], [6.412, 3.452, 16.951], [6.749, 5.102, 21.067], [2.936, 8.606, 22.583], [8.195, 5.105, 22.589], [1.5, 1.607, 21.046], [6.474, 8.487, 18.876], [5.028, 6.786, 18.4], [2.835, 1.051, 15.08], [8.422, 8.831, 15.325], [6.752, 8.603, 21.062], [8.976, 3.518, 16.864], [1.247, 8.605, 18.972], [5.379, 1.601, 22.539], [5.333, 3.35, 20.58], [1.499, 5.108, 21.048], [2.615, 6.858, 20.764], [9.215, 5.113, 18.825], [7.864, 6.853, 20.775], [9.339, 6.854, 22.158], [5.13, 3.176, 18.504], [6.446, 5.165, 18.964], [5.335, 6.846, 20.58], [8.194, 1.601, 22.592], [9.341, -0.146, 22.158], [5.38, 5.099, 22.539], [2.661, 8.698, 17.342], [0.084, 3.356, 20.567], [5.213, -0.163, 18.307], [0.251, 9.345, 14.432], [6.435, 6.791, 16.884], [0.136, 1.607, 22.524], [1.172, 1.569, 15.73], [6.608, 1.661, 18.869], [4.082, 3.355, 22.161], [5.378, 8.603, 22.53], [2.336, 5.244, 16.898], [1.252, 5.201, 18.693], [2.617, -0.145, 20.762], [6.929, -0.147, 17.046], [4.082, 6.854, 22.161], [9.27, 1.483, 18.271], [1.199, 5.403, 15.146], [0.076, -0.045, 18.526], [2.613, 3.36, 20.765], [0.135, 5.105, 22.525], [7.684, 8.452, 17.205], [0.088, -0.139, 20.567], [4.084, -0.146, 22.159], [4.292, -0.852, 16.652], [1.142, 1.647, 19.021], [7.866, -0.147, 20.772], [7.77, 5.072, 17.424], [2.937, 1.606, 22.575], [2.936, 5.108, 22.58], [3.62, 6.914, 16.809], [1.333, -0.186, 16.98], [-0.222, 7.263, 15.009], [3.942, 8.557, 18.872], [1.32, 3.227, 16.922], [5.416, 8.083, 14.13], [9.551, 0.832, 15.728], [4.445, 2.049, 14.326], [9.819, 2.983, 11.909]]}, "run_times": ["melt and quench of 2 cells with the learned potential PET-MAD, 64 runs (153 atoms): 1,870 to 5,090 s each on 4 vCPUs (AMD EPYC, Intel Xeon).", "r²SCAN relaxation, 128 runs (153 atoms): 103 to 1,250 s each on 16 vCPUs (AMD EPYC, Intel Xeon).", "HSE06 single point, 4 runs (153 atoms): 381 to 768 s each on 16 vCPUs (AMD EPYC, Intel Xeon)."]}